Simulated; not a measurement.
{"formula": "BeSiN2", "space_group": "Pna2_1", "property": "spontaneous polarisation and its reversal", "method": {"name": "r²SCAN, by the Berry phase along a path from a relaxed non-polar structure, at 0 K", "program": "The DFT code, with our own scripts for that structure, the path, the branch and the barrier", "known_error": "No measurement tests this route's polarisation, but those of 22 ferroelectric phases were typically 28% from the measured ones in our tests."}, "notes": ["The polarisation by this route is the change from the reference, a non-polar structure halfway to the reversed crystal, on the one branch that the Berry phase follows over 7 points of a path from there to the crystal, which are interpolated and not relaxed. It is the charge that this route carries, and one that moves other atoms, or turns whole molecules, can give another size or the opposite sign.", "The reference was relaxed with its symmetry held, and is given with its own axes, origin and order of sites.", "The shifts of the crystal's sites run from the reference to the crystal, and are measured from the mean of the N atoms.", "The reference is the top of the path. Another route could be easier.", "The ideal field comes from the path's steepest slope of the energy against the polarisation, with the whole crystal turning over at once. Real crystals switch at far lower fields, by moving the walls between domains, if they don't break down first.", "Of two possible references that were found, DFT was given only the one that a learned potential, PET-OMat, chose after relaxing each itself. No value here is the potential's.", "The remaining notes are on the crystal's structure and ground state.", "The gap in r²SCAN is typically 20 to 30% too narrow, by our tests."], "caution": "Some of these results are doubtful; see the notes after them.", "values": {"spontaneous_polarisation_μC_per_cm2": null, "switching_barrier_upper_bound_meV_per_atom": 321, "polar_well_depth_upper_bound_meV_per_atom": null, "ideal_switching_field_upper_bound_MV_per_cm": 62.0, "polarisation_by_this_route_μC_per_cm2": 164, "its_components_along_the_axes_μC_per_cm2": {"c": 164}, "quanta_between_branches_μC_per_cm2": {"c": 56.1}, "shifts_along_the_polarisation_Å": {"Be": 0.58, "Si": 0.57, "N1": 0.01, "N2": -0.01}, "reference_band_gap_eV": 3.96, "reference_energy_above_the_crystal_meV_per_atom": 321, "reference_structure": {"space_group": "Pnma", "cell": {"a": 5.12, "b": 4.344, "c": 5.926}, "sites": [["Be", "4c", 0.0836, 0.25, 0.1239], ["Si", "4c", 0.086, 0.25, 0.6266], ["N", "4c", 0.418, 0.25, 0.6256], ["N", "4c", 0.4192, 0.25, 0.1232]]}}, "structure": {"cell": {"a": 4.971, "b": 5.741, "c": 4.673}, "sites": [["Be", "4a", 0.083, 0.1252, 0], ["Si", "4a", 0.0851, 0.625, -0.0003], ["N", "4a", 0.0847, 0.1281, 0.3795], ["N", "4a", 0.079, 0.6221, 0.374]], "relaxed_in": "r²SCAN", "starting_structure": "a measured one from the Crystallography Open Database"}, "ground_state": {"method": "r²SCAN", "program": "dft", "energy_above_hull_meV_per_atom": 0, "magnetic_order": "none"}, "notes_on_the_results": {"notes": ["The polarisation is given as this route's and not as the crystal's, since a path with a barrier of over 300 meV per atom doesn't show that a field could reverse the crystal.", "The path has a gap at every point that was calculated.", "The reference lies so high that it says little of how firmly the crystal is polar, and no depth is given for the polar well."]}, "run_times": {"this_property": ["The learned potential PET-OMat, screening of polarisation-switching paths (16 atoms, 2 paths): 15 s on 4 vCPUs (Intel Xeon).", "r²SCAN relaxation, 2 runs (16 atoms, 72 k-points): 11 s (2 steps) and 26 s (11 steps) on 4 vCPUs (AMD EPYC).", "r²SCAN single point (16 atoms, 280 k-points): 6 s on 4 vCPUs (AMD EPYC).", "r²SCAN single point with band energies, 3 runs (16 atoms, 72 k-points): from 3 s (bands at 8 k-points) to 9 s (bands at 84 k-points) on 4 vCPUs (AMD EPYC), summing to 16 s.", "r²SCAN single point with Berry-phase polarisation, 7 runs (16 atoms, 150 k-points): 9 to 26 s each on 4 vCPUs (AMD EPYC), summing to 1.8 min.", "Together these used 12 vCPU-minutes."]}}